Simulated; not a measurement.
{"formula": "NbIrSn", "space_group": "F-43m", "property": "electronic permittivity and Born charges", "method": {"name": "HSE06 perturbation theory, with the ions held, on the structure from r²SCAN", "program": "dft", "known_error": "In our tests of HSE06 on 19 crystals without moments, the electronic permittivity was typically 2% from the measured one, and at worst 35% too low."}, "notes": ["The indices and the reflectance, at normal incidence, hold well below the gap and above the vibrations, and the polarisability is by Clausius and Mossotti's relation.", "The structure's stability wasn't tested in HSE06.", "The values leave out spin–orbit coupling.", "The remaining notes are on the crystal's structure and ground state.", "In an intermetallic compound, boride, carbide or silicide of a transition metal, the gap in r²SCAN can be too wide as well as too narrow."], "caution": "Some of these results are doubtful; see the notes after them.", "structure": {"cell": {"a": 6.202}, "sites": [["Nb", "4a", 0, 0, 0], ["Ir", "4c", 0.25, 0.25, 0.25], ["Sn", "4b", 0.5, 0.5, 0.5]], "relaxed_in": "r²SCAN", "starting_structure": "a calculated one from the Alexandria database"}, "values": {"electronic_permittivity": 17.7, "refractive_index": 4.21, "principal_refractive_indices": [4.209, 4.209, 4.209], "birefringence": 0.0, "reflectance_below_the_gap": 0.38, "electronic_polarisability_Å3_per_formula_unit": 12.1, "electronic_permittivity_tensor": [[17.7, 0, 0], [0, 17.7, 0], [0, 0, 17.7]], "born_charges_e": [{"site": "Nb", "mean": 4.64}, {"site": "Ir", "mean": -6.51}, {"site": "Sn", "mean": 1.87}]}, "ground_state": {"method": "r²SCAN", "program": "dft", "energy_above_hull_meV_per_atom": 0, "magnetic_order": "none"}, "notes_on_the_results": {"notes": ["Where the gap without exact exchange is narrow or closed, as it is here, HSE06's electronic permittivity can be far off."]}, "run_times": {"this_property": ["HSE06 single point (3 atoms, 5×5×5 k-mesh): 6 s on 16 vCPUs (AMD EPYC).", "HSE06 DFPT permittivity and Born charges with their ground state (3 atoms, 5×5×5 k-mesh, 8×8×8 k-mesh for the field's response in a reduced basis, 10×10×10 k-mesh for the sum of the electric susceptibility, 3×3×3 k-mesh for the exact exchange in that response): 71 s on 16 vCPUs (AMD EPYC).", "Together these used 21 vCPU-minutes."]}}